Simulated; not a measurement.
{"formula": "K2Pd(NO3)4", "space_group": "P2_1/c", "property": "band gap", "method": {"name": "HSE06, without phonons or spin–orbit coupling, but for the values that name the coupling", "program": "dft", "known_error": "We have no test on such crystals, and in our tests on nine compounds of Pd, Pt or Ir without moments, none an oxide, fluoride or chloride, HSE06 missed the measured gap by 0.3 eV on average, either way."}, "notes": ["If this gap lies between the filled and the empty d levels of Pd, excitations within that shell can absorb light far below it.", "HSE06's band edges were sought on its k-mesh, at points where the ground state's bands lie at or near their edges, and where its own levels pointed to a narrower gap. So a place that symmetry doesn't fix is usually taken from those bands, and is only rough.", "Coordinates of k are in the reciprocal axes of the conventional cell."], "values": {"band_gap_eV": 4.12, "gap_type": "indirect, but nearly direct", "valence_top_at": "Γ", "conduction_bottom_at": "zone-boundary point k = (0.5, 0, 0)", "least_direct_gap_eV": 4.13, "least_direct_gap_at": "near k = (0.29, 0.08, −0.39)", "band_gap_with_spin_orbit_eV": 4.1}, "structure": {"cell": {"a": 7.904, "b": 15.42, "c": 9.651, "beta": 90.71}, "sites": [["K", "4e", 0.2324, 0.1608, 0.4883], ["K", "4e", 0.2543, 0.5946, 0.4494], ["Pd", "4e", 0.2631, 0.6228, 0.8165], ["N", "4e", 0.0576, 0.0441, 0.7469], ["N", "4e", 0.0995, 0.7278, 0.199], ["N", "4e", 0.4267, 0.1949, 0.7884], ["N", "4e", 0.4243, 0.0384, 0.2561], ["O", "4e", 0.0182, 0.5206, 0.6493], ["O", "4e", 0.0214, 0.5902, 0.848], ["O", "4e", 0.0462, 0.6528, 0.2035], ["O", "4e", 0.069, 0.7214, 0.6041], ["O", "4e", 0.2064, 0.0274, 0.7238], ["O", "4e", 0.1939, 0.748, 0.8045], ["O", "4e", 0.2795, 0.22, 0.7732], ["O", "4e", 0.3346, 0.0009, 0.3525], ["O", "4e", 0.4473, 0.001, 0.1454], ["O", "4e", 0.4921, 0.7011, 0.603], ["O", "4e", 0.4804, 0.1107, 0.2838], ["O", "4e", 0.4944, 0.1601, 0.6789]], "relaxed_in": "r²SCAN", "starting_structure": "a measured one from the Crystallography Open Database"}, "ground_state": {"method": "r²SCAN", "program": "dft", "energy_above_hull_meV_per_atom": 0, "band_gap_eV": 2.43, "magnetic_order": "none"}, "notes_on_the_results": {"notes": ["The gap with spin–orbit coupling is HSE06's, less the 0.02 eV that the coupling takes from the gap in r²SCAN on this structure."]}, "run_times": {"this_property": ["HSE06 single point with band energies (76 atoms, 4 k-points, bands at 7 k-points): 91 s on 32 vCPUs (Intel Xeon).", "r²SCAN+SOC single point with band energies (76 atoms, 8 k-points, with a search for the band edges over many further k-points): 70 s on 16 vCPUs (Intel Xeon).", "Together these used 67 vCPU-minutes.", "Of these, the runs added for a study of the band edges with spin–orbit coupling (methods run: r²SCAN+SOC) used 19 vCPU-minutes.", "A calculation may also rest on runs that weren't added for it."]}}